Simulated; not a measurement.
{"formula": "LaRhGa2Si", "space_group": "Imm2", "property": "relaxed structure and formation energy", "method": {"name": "r²SCAN", "program": "dft", "known_error": "On alloys and other crystals with few anions or none in our tests, it missed measured formation enthalpies by 0.05 eV per atom and volumes by 1.5% on average. Its competing phases and elements may have used any of our builds. Put on one zero, their energies agreed within 0.13 meV per atom in nine of ten, but about one magnetic run in fifty ended in another state."}, "notes": ["A learned potential took the relaxation's first steps, and DFT finished it. No distortion of lower symmetry was looked for, except any that an order of spins or orbitals brings, so the crystal may be unstable against one.", "The hull is built from a list of measured and predicted phases of these elements, in the same method. Most of those were relaxed by a learned potential and then loosely by DFT, which in a few left the potential's cell as it was.", "In our tests the cohesive energies of 22 transition metals missed by 0.4 eV per atom on average, and a compound carries its elements' errors in proportion.", "The states at the Fermi level are averaged over about 0.1 eV.", "A label such as Ga1 counts that element's sites, in the structure's order.", "The formation energy is relative to double hcp La, fcc Rh, α-Ga and diamond Si.", "Our list of phases has no other structure of this formula, so none was compared."], "structure": {"cell": {"a": 4.159, "b": 4.175, "c": 10.708}, "sites": [["La", "2a", 0, 0, 0], ["Rh", "2b", 0, 0.5, 0.2625], ["Ga", "2a", 0, 0, 0.6186], ["Ga", "2b", 0, 0.5, 0.7507], ["Si", "2a", 0, 0, 0.3805]], "relaxed_in": "r²SCAN", "before_relaxation": {"source": "a calculated one from the Alexandria database", "space_group": "Imm2", "cell": {"a": 4.165, "b": 4.183, "c": 10.815}, "sites": [["La", "2a", 0, 0, 0], ["Rh", "2b", 0, 0.5, 0.264], ["Ga", "2a", 0, 0, 0.6182], ["Ga", "2b", 0, 0.5, 0.7525], ["Si", "2a", 0, 0, 0.3839]]}}, "values": {"formation_energy_eV_per_atom": -0.762, "energy_above_hull_meV_per_atom": 98, "cohesive_energy_eV_per_atom": 4.71, "band_gap_eV": 0.0, "states_at_fermi_level_per_eV_per_atom": 0.43, "unenhanced_sommerfeld_coefficient_mJ_per_K2_per_mol_of_atoms": 1.0, "density_g_per_cm3": 7.31, "volume_Å3_per_atom": 18.59, "magnetic_order": "none", "dimensions_of_bonding": 3, "is_polar": true, "nearest_neighbours_Å": {"Rh–Si": 2.44, "Ga–Si": 2.5, "Ga–Ga": 2.52, "La–Ga": 3.21}, "neighbours": {"La": "8 Ga (4 at 3.21, 2 at 3.39 and 2 at 3.40 Å), 4 Si at 3.21 Å and 4 Rh (2 at 3.29 and 2 at 3.50 Å)", "Rh": "2 Si at 2.44 Å, 6 Ga (2 at 2.59 and 4 at 2.95 Å) and 4 La (2 at 3.29 and 2 at 3.50 Å)", "Ga1": "2 Ga at 2.52 Å, 1 Si at 2.55 Å, 2 Rh at 2.59 Å and 4 La at 3.21 Å", "Ga2": "2 Si at 2.50 Å, 2 Ga at 2.52 Å, 4 Rh at 2.95 Å and 4 La (2 at 3.39 and 2 at 3.40 Å)", "Si": "2 Rh at 2.44 Å, 3 Ga (2 at 2.50 and 1 at 2.55 Å) and 4 La at 3.21 Å"}, "lowest_mixture_of_other_formulas": [{"formula": "LaRh2Si2", "space_group": "I4/mmm", "share_of_atoms": 0.344, "formation_energy_eV_per_atom": -1.129, "structure_is_from": "the Materials Project"}, {"formula": "La2RhGa10", "space_group": "I4/mmm", "share_of_atoms": 0.325, "formation_energy_eV_per_atom": -0.608, "structure_is_by_analogy": true}, {"formula": "La3Ga8", "space_group": "Immm", "share_of_atoms": 0.206, "formation_energy_eV_per_atom": -0.727, "structure_is_from": "Alexandria"}, {"formula": "La2Rh3Si5", "space_group": "Ibam", "share_of_atoms": 0.125, "formation_energy_eV_per_atom": -0.997, "structure_is_from": "the Materials Project"}], "energy_above_that_mixture_meV_per_atom": 98}, "notes_on_the_results": {"notes": ["No lower state came from starting with parallel or opposed spins."]}, "run_times": {"relaxation_and_ground_state": ["The learned potential PET-MAD, first guess at the structure, which DFT may not use (5 atoms): 12 s on 4 vCPUs (AMD EPYC).", "r²SCAN single point, 10 runs: from 12 s (5 atoms, 392 k-points, light settings) to 41 s (10 atoms, 196 k-points, spin-polarised, light settings) on 4 vCPUs (Intel Xeon), summing to 3.7 min.", "r²SCAN single point, 3 runs (10 atoms, spin-polarised, light settings): from 8 s (216 k-points) to 16 s (240 k-points) on 16 vCPUs, summing to 35 s.", "r²SCAN relaxation (5 atoms, 400 k-points, 5 steps): 26 s on 4 vCPUs (Intel Xeon).", "r²SCAN single point with band energies (5 atoms, 480 k-points, bands at 363 k-points): 41 s on 4 vCPUs (Intel Xeon).", "Together these used 29 vCPU-minutes."]}}